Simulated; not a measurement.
{"material": "amorphous Hf₅₁Sc₃₂La₁₇ oxide", "family": "amorphous high-κ oxides", "design": {"base": "Hf", "second": "La", "second_percent": 17, "third": "Sc", "third_percent": 32, "fourth": null, "fourth_percent": 0, "nitrogen": 0}, "nominal_atomic_percent": {"Hf": 18.51, "La": 6.17, "O": 63.7, "Sc": 11.62}, "method": "One cell of this glass, which learned potentials quenched from the melt and DFT then relaxed. One cell's values scatter about the glass's. Springs kept the hot anions from pairing. So fast a quench leaves more disorder than a real glass has, and the composition may really crystallise or unmix. VASP then calculated the cells in r²SCAN+rVV10 at one k-point, without spin. A cell counts as relaxed if no force is over 0.15 eV/Å. A learned potential proposes how the ions follow a strain or a field, and directions in which it slides are pinned. That can leave one cell's modulus a fifth too high. The moduli are Voigt's averages, an upper bound. Neighbours are counted within 1.32 times the cation's usual distance to its three nearest anions, and their means are over the cations. The mean bond length averages each kind of bond's median. The formation energy is from the elements' crystals and molecules, whose runs had their own cutoff and k-meshes, with no correction. The electrons' responses are plain r²SCAN's. The spectrum is of independent electrons on a finer mesh, with the empty bands raised by HSE06's shift. Tauc's line is fitted where α is 30,000 to 200,000 per cm, and no gap is given where it ends well below the cells' lowest transitions. The index is at 633 nm, from ε∞ in a finite field, with that spectrum's dispersion.", "check_against_measurements": {"summary": "Against measurements on dense films and bulk glasses of oxides and oxynitrides, this method's mean error, and its root-mean-square error in a change, were: density 1% low and 5% (45 cases); Young's modulus 18% low and 21% (29 cases); index 1% high and 3% (34 cases); dielectric constant κ 3% low and 37% (76 cases); Tauc gap 13% low and 23% (31 cases, and 1 with no value). Over amorphous materials of all sorts, they were 1% high and 2% for 50 bond lengths, and 1% high and 13% for 53 coordination numbers. No formation energy or thermal conductivity was compared.", "properties": {"density": {"bar": "met", "least_change_taken_as_resolved": "12%"}, "Young's modulus": {"bar": "missed, with an error in a change of 21% (23% among films), against a bar of 11% and 64% for predicting no change", "least_change_taken_as_resolved": "26%"}, "refractive index": {"bar": "missed, with an error in a change of 4.1% among films, against a bar of 3.5% and 19% for predicting no change", "least_change_taken_as_resolved": "7%"}, "dielectric constant κ": {"bar": "missed, with an error in a change of 37% (45% among films), against a bar of 15% and 90% for predicting no change", "least_change_taken_as_resolved": "57%"}, "Tauc gap": {"bar": "missed, with an error in a change of 23%, against a bar of 9% and 39% for predicting no change", "least_change_taken_as_resolved": "26%"}, "mean bond length": {"bar": "missed, with an error in a change of 2.7% among films, against a bar of 2% and 22% for predicting no change", "least_change_taken_as_resolved": "4%"}, "mean coordination number": {"bar": "missed, with an error in a change of 13% (15% among films), against a bar of 10% and 69% for predicting no change", "least_change_taken_as_resolved": "17%"}}}, "atoms_in_the_cell": {"Hf": 18, "La": 7, "O": 63, "Sc": 11}, "density_g_per_cm3": 7.206, "youngs_modulus_gpa": 136.762, "mean_coordination": 6.167, "mean_bond_length_angstrom": 2.193, "formation_energy_ev_per_atom": -3.777, "static_dielectric_constant": 18.426, "refractive_index": 2.071, "tauc_gap_ev": 5.467, "bulk_modulus_gpa": 127.531, "shear_modulus_gpa": 51.754, "electronic_dielectric_constant": 4.163, "hse06_gap_between_levels_at_gamma_ev": 5.381, "failures": [], "structure_from_the_learned_potential": {"cubic_cell_side_angstrom": 10.937, "positions_angstrom": {"Hf": [[0.808, 3.274, 7.754], [1.638, 1.857, 3.472], [5.049, 0.679, 1.932], [7.86, 1.673, 8.036], [10.924, 7.304, 7.959], [8.576, 9.503, 6.256], [3.028, 6.546, 6.851], [0.389, 5.108, 2.226], [8.082, 10.655, 10.705], [10.121, 0.213, 2.103], [8.683, 4.55, 6.585], [5.863, 2.856, 10.651], [5.876, 5.484, 8.889], [1.987, 10.033, 0.829], [5.366, 9.578, 7.987], [0.66, 5.055, 5.285], [8.07, 3.042, 2.097], [4.408, 1.932, 7.581]], "La": [[3.645, 7.171, 3.225], [2.261, 2.521, 10.774], [3.762, 10.402, 5.021], [5.626, 4.178, 4.451], [9.46, 4.595, 10.075], [2.922, 6.376, 10.462], [0.197, 8.348, 4.103]], "O": [[1.487, 8.234, 0.144], [5.934, 0.122, 3.728], [7.197, 5.707, 5.441], [7.369, 4.857, 2.78], [1.359, 6.245, 3.661], [4.369, 1.53, 0.044], [2.37, 9.009, 4.054], [6.064, 0.712, 7.664], [1.94, 7.248, 8.534], [2.705, 2.634, 8.431], [3.538, 1.366, 3.052], [2.099, 4.576, 6.611], [6.497, 9.545, 6.309], [8.489, 8.636, 10.917], [10.606, 3.274, 5.939], [9.702, 5.539, 4.806], [3.692, 10.908, 7.623], [7.856, 5.45, 8.29], [10.568, 1.354, 3.668], [1.747, 0.983, 5.199], [0.451, 9.48, 2.086], [4.715, 5.156, 2.713], [3.881, 9.931, 1.407], [6.48, 6.751, 10.365], [8.903, 9.864, 2.893], [8.858, 10.915, 8.717], [7.373, 3.031, 6.44], [4.0, 5.703, 8.349], [1.051, 7.015, 6.115], [5.69, 3.293, 8.585], [6.495, 10.233, 1.184], [9.909, 3.85, 1.604], [7.219, 1.501, 9.977], [1.868, 10.923, 9.964], [1.708, 4.87, 0.85], [9.198, 3.146, 8.264], [4.884, 4.673, 10.673], [7.603, 2.463, 3.916], [4.441, 7.211, 1.024], [10.207, 10.484, 0.051], [7.438, 4.094, 0.261], [3.741, 8.509, 6.894], [0.329, 1.323, 7.643], [10.555, 5.284, 7.501], [9.041, 8.067, 7.535], [8.639, 1.24, 1.221], [1.255, 1.023, 1.574], [10.399, 9.94, 5.609], [6.122, 7.436, 7.851], [10.085, 6.77, 2.088], [0.483, 9.311, 8.188], [0.522, 3.493, 9.696], [10.102, 6.912, 9.808], [5.267, 8.501, 4.192], [8.087, 8.207, 4.764], [6.973, 7.408, 2.289], [6.096, 2.412, 1.729], [1.201, 3.787, 3.644], [8.479, 0.661, 6.194], [4.417, 6.162, 5.429], [4.795, 2.1, 5.664], [6.673, 9.515, 9.512], [4.107, 8.879, 9.614]], "Sc": [[2.485, 9.381, 8.523], [6.103, 7.465, 5.751], [6.989, 9.233, 3.124], [5.425, 8.722, 0.201], [10.634, 1.041, 5.716], [7.886, 7.71, 9.233], [6.075, 5.75, 1.32], [10.875, 0.001, 9.074], [6.786, 1.302, 5.215], [8.271, 6.416, 3.584], [10.324, 8.192, 0.586]]}}, "structure_relaxed_by_dft": {"cubic_cell_side_angstrom": 10.943, "positions_angstrom": {"Hf": [[0.785, 3.25, 7.753], [1.639, 1.861, 3.463], [5.064, 0.69, 1.923], [7.865, 1.675, 8.016], [10.922, 7.292, 7.973], [8.57, 9.522, 6.301], [3.012, 6.544, 6.854], [0.397, 5.121, 2.205], [8.083, 10.683, 10.701], [10.133, 0.22, 2.088], [8.692, 4.554, 6.594], [5.883, 2.867, 10.645], [5.894, 5.492, 8.895], [2.002, 10.031, 0.844], [5.366, 9.586, 8.017], [0.655, 5.049, 5.271], [8.079, 3.053, 2.092], [4.407, 1.917, 7.607]], "La": [[3.661, 7.189, 3.244], [2.263, 2.496, 10.776], [3.773, 10.415, 5.031], [5.627, 4.193, 4.471], [9.481, 4.578, 10.068], [2.962, 6.385, 10.464], [0.187, 8.362, 4.097]], "O": [[1.512, 8.247, 0.113], [5.929, 0.122, 3.728], [7.191, 5.71, 5.468], [7.376, 4.867, 2.798], [1.367, 6.25, 3.661], [4.398, 1.528, 0.017], [2.36, 9.056, 3.991], [6.057, 0.706, 7.738], [1.937, 7.232, 8.534], [2.695, 2.646, 8.434], [3.541, 1.39, 3.022], [2.083, 4.585, 6.607], [6.492, 9.575, 6.333], [8.512, 8.659, 10.924], [10.603, 3.277, 5.93], [9.7, 5.578, 4.868], [3.687, 10.905, 7.635], [7.869, 5.449, 8.303], [10.577, 1.361, 3.657], [1.746, 0.995, 5.19], [0.423, 9.466, 2.04], [4.712, 5.141, 2.705], [3.91, 9.94, 1.399], [6.494, 6.759, 10.378], [8.923, 9.872, 2.909], [8.847, 10.883, 8.672], [7.37, 3.037, 6.434], [4.027, 5.729, 8.337], [1.024, 7.016, 6.121], [5.7, 3.3, 8.573], [6.52, 10.255, 1.186], [9.916, 3.862, 1.612], [7.284, 1.543, 9.978], [1.865, 10.922, 9.982], [1.657, 4.888, 0.769], [9.216, 3.136, 8.235], [4.901, 4.679, 10.669], [7.591, 2.47, 3.91], [4.463, 7.219, 1.042], [10.185, 10.537, 0.03], [7.45, 4.111, 0.274], [3.741, 8.507, 6.9], [0.325, 1.297, 7.607], [10.571, 5.255, 7.556], [9.051, 8.058, 7.549], [8.634, 1.242, 1.241], [1.257, 0.997, 1.578], [10.387, 9.941, 5.626], [6.144, 7.456, 7.865], [10.088, 6.78, 2.116], [0.476, 9.294, 8.228], [0.465, 3.341, 9.709], [10.101, 6.897, 9.83], [5.277, 8.514, 4.213], [8.083, 8.222, 4.795], [6.981, 7.42, 2.303], [6.115, 2.411, 1.71], [1.174, 3.789, 3.616], [8.476, 0.671, 6.183], [4.415, 6.175, 5.433], [4.801, 2.081, 5.691], [6.674, 9.524, 9.543], [4.112, 8.866, 9.631]], "Sc": [[2.479, 9.374, 8.548], [6.107, 7.479, 5.774], [7.01, 9.254, 3.134], [5.438, 8.74, 0.214], [10.623, 1.037, 5.692], [7.9, 7.715, 9.254], [6.085, 5.752, 1.334], [10.874, 0.008, 9.067], [6.787, 1.307, 5.201], [8.275, 6.424, 3.606], [10.335, 8.183, 0.583]]}}, "run_times": ["melt and quench on the learned potential PET-MAD-S 1.6 (with VASP's single points, to correct its pressure), 6 runs (99 to 102 atoms): 7,744 to 9,690 s each on 4 vCPUs (AMD EPYC).", "r²SCAN+rVV10 relaxation in VASP, 6 runs (99 to 102 atoms): 639 to 3,854 s each on 16 vCPUs (AMD EPYC, Intel Xeon).", "r²SCAN response to a field in VASP, 4 runs (99 to 102 atoms): 2,729 to 5,316 s each on 16 vCPUs (AMD EPYC).", "r²SCAN+rVV10 force constants in VASP, 4 runs (99 to 102 atoms): 1,146 to 2,600 s each on 16 vCPUs (AMD EPYC).", "r²SCAN+rVV10 elastic constants in VASP, 5 runs (99 to 102 atoms): 1,391 to 3,482 s each on 16 vCPUs (AMD EPYC, Intel Xeon).", "HSE06 levels in VASP, 4 runs (99 to 102 atoms): 309 to 584 s each on 16 vCPUs (AMD EPYC).", "r²SCAN optical spectrum in VASP, 4 runs (99 to 102 atoms): 1,211 to 1,811 s each on 16 vCPUs (AMD EPYC).", "r²SCAN+rVV10 elastic constants in VASP, with no result: 2,197 s on 16 vCPUs (AMD EPYC)."]}